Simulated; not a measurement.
{"formula": "YbP5O14", "space_group": "C2/c", "property": "orbital make-up of the electronic states", "method": {"name": "r²SCAN, with Löwdin's projections of the states", "program": "our DFT code", "known_error": "In our tests on 61 crystals, our DFT code and VASP agreed within 0.05 eV on a centre and 1 point on a share nine times in ten, but another choice of orbitals often changes a share by 10 to 60% of itself, and typically moves a centre by 0.1 eV, or by 0.3 for an early metal's d and 0.7 for a metal's p."}, "notes": ["Our DFT code projects the states on free atoms' orbitals, made orthogonal by Löwdin's method, and our own script averages over energy, so counts and shares are approximate.", "A shell's centre is the mean energy of the middle 80% of its filled states, over all its element's atoms, and its marks are the means around their 10% and 90% points. Its count includes its share of the bonds, so a formally empty shell has one too.", "Energies are from the valence-band top, and states are counted down to −12 eV. A shell may have gaps between its marks, so its centre is a mean and needn't be a level. Weight in a distant band can pull a mark far out, and the centre too.", "The shares of the highest filled and the lowest empty state are means over any states that are degenerate with them. Those within 0.3 eV can differ, since a flatter band nearby can outweigh that state.", "The rest of the states lies in shells that aren't named, such as most elements' outer s, or in no orbital, as between the atoms. Most metals' empty p shells aren't projected on, so their neighbours' counts and shares take in part of that weight.", "The d shell of Yb is wide enough to take in part of the neighbours' states, so its weight in the filled states can be too high.", "These states are calculated without spin–orbit coupling, which would split Yb 4f.", "The remaining notes are on the crystal's structure and ground state.", "r²SCAN binds trivalent Yb too weakly, by about 0.6 eV for each Yb atom beyond its usual error, and divalent YbCl₂ by 0.4, in our tests against measurement. It also puts Yb's filled 4f levels too high, which narrows the gap of a compound of divalent Yb or closes it.", "Beside the open 4f shell of trivalent Ce, Eu or Yb, the gap in r²SCAN usually opens at the 4f levels, and was 4 to 8 times too narrow in our tests on five oxides.", "With spin–orbit coupling a gap in r²SCAN is usually too narrow, so it needn't be nearer the real one than the gap without.", "r²SCAN can choose the wrong magnetic order, or give one to a crystal that really has none."], "caution": "Some of these results are doubtful; see the notes after them.", "values": {"filled_shells": {"Yb 5d": {"electrons_per_atom": 1.1, "centre_eV": -3.86, "lower_mark_eV": -5.9, "upper_mark_eV": -1.5}, "Yb 4f": {"electrons_per_atom": 13.0, "centre_eV": -1.11, "lower_mark_eV": -2.2, "upper_mark_eV": -0.1}, "P 3p": {"electrons_per_atom": 1.1, "centre_eV": -6.08, "lower_mark_eV": -10.2, "upper_mark_eV": -1.9}, "O 2p": {"electrons_per_atom": 4.9, "centre_eV": -3.26, "lower_mark_eV": -7.6, "upper_mark_eV": -0.8}}, "shares_within_0.3_eV_of_the_valence_band_top_percent": {"Yb 4f": 71, "O 2p": 27, "the rest": 1}, "shares_within_0.3_eV_of_the_conduction_band_bottom_percent": {"Yb 4f": 95, "O 2p": 4, "the rest": 1}, "shares_of_the_highest_filled_state_percent": {"Yb 4f": 81, "O 2p": 18, "the rest": 1}, "shares_of_the_lowest_empty_state_percent": {"Yb 4f": 95, "O 2p": 4, "the rest": 1}, "other_spins_edge_below_the_valence_band_top_eV": 0.19, "other_spins_edge_above_the_conduction_band_bottom_eV": 4.94, "top_and_bottom_have_opposite_spins": false}, "structure": {"cell": {"a": 12.859, "b": 12.747, "c": 12.377, "beta": 91.33}, "sites": [["Yb", "4e", 0, 0.0194, 0.25], ["Yb", "4e", 0, 0.4689, 0.25], ["P", "8f", 0.0238, 0.35, 0.5336], ["P", "8f", 0.1493, 0.1691, 0.6037], ["P", "8f", 0.1455, 0.0329, -0.0007], ["P", "8f", 0.1831, 0.364, 0.8906], ["P", "8f", 0.1752, 0.2482, 0.2601], ["O", "8f", 0.0242, 0.3998, 0.4266], ["O", "8f", 0.0594, 0.4047, 0.6335], ["O", "8f", 0.0769, 0.0642, 0.0882], ["O", "8f", 0.086, 0.2408, 0.5228], ["O", "8f", 0.0902, 0.1288, 0.6942], ["O", "8f", 0.092, 0.3022, 0.9437], ["O", "8f", 0.1115, 0.0372, 0.8855], ["O", "8f", 0.1129, 0.1546, 0.2846], ["O", "8f", 0.1266, 0.3496, 0.2322], ["O", "8f", 0.1532, 0.452, 0.8206], ["O", "8f", 0.1938, 0.0834, 0.5265], ["O", "8f", 0.2454, 0.2382, 0.6365], ["O", "8f", 0.2445, 0.2735, 0.8362], ["O", "8f", 0.2494, 0.3979, 0.9929]], "relaxed_in": "r²SCAN", "starting_structure": "a calculated one from the Materials Project"}, "ground_state": {"method": "r²SCAN", "program": "our DFT code", "energy_above_hull_meV_per_atom": 0, "magnetic_order": "ferromagnetic", "kind_of_order_is_decided_in_this_method": false}, "notes_on_the_results": {"notes": ["What a shell has below the lowest energy that is counted, as in the 2s bands of N, O and F, is left out, so its count can be short. That limit may run through a band here, so the marks and centres of P 3p may depend on it.", "The remaining notes are on the crystal's structure and ground state.", "The magnetic order is undecided, since the lowest states are too close to rank with confidence.", "The ground state's band edges weren't searched for again with spin–orbit coupling, so its gap with that may be too wide."]}, "run_times": {"this_property": ["Our DFT code, r²SCAN single point with density of states (80 atoms, 3×3×3 k-mesh, 180-point k-mesh for the density of states, spin-polarised): 9.6 min on 16 vCPUs (AMD EPYC)."]}}